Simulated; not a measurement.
{"formula": "La8PtCu2", "space_group": "C2/m", "property": "relaxed structure and formation energy", "method": {"name": "r²SCAN", "program": "dft", "known_error": "On alloys and other crystals with few anions or none in our tests, it missed measured formation enthalpies by 0.05 eV per atom and volumes by 1.5% on average. Its competing phases and elements may have used any of our builds. Put on one zero, their energies agreed within 0.13 meV per atom in nine of ten, but about one magnetic run in fifty ended in another state."}, "notes": ["The values with spin–orbit coupling rest on a further run, with no atom moved. All the others leave it out.", "The hull is built from a list of measured and predicted phases of these elements, in the same method. Most of those were relaxed by a learned potential and then loosely by DFT, which in a few left the potential's cell as it was.", "In our tests the cohesive energies of 22 transition metals missed by 0.4 eV per atom on average, and a compound carries its elements' errors in proportion.", "The states at the Fermi level are averaged over about 0.1 eV.", "A label such as La1 counts that element's sites, in the structure's order.", "The formation energy is relative to double hcp La, fcc Pt and fcc Cu.", "Our list of phases has no other structure of this formula, so none was compared."], "structure": {"cell": {"a": 18.622, "b": 5.196, "c": 6.954, "beta": 100.96}, "sites": [["La", "4i", 0.0872, 0, 0.4416], ["La", "4i", 0.1669, 0, -0.0296], ["La", "4i", 0.3007, 0, 0.6519], ["La", "4i", 0.4664, 0, 0.2077], ["Pt", "2a", 0, 0, 0], ["Cu", "4i", 0.3104, 0, 0.2495]], "relaxed_in": "r²SCAN", "before_relaxation": {"source": "a calculated one from the Alexandria database", "space_group": "C2/m", "cell": {"a": 18.826, "b": 5.269, "c": 6.995, "beta": 108.17}, "sites": [["La", "4i", 0.0906, 0, 0.4636], ["La", "4i", 0.1718, 0, 0.0076], ["La", "4i", 0.2998, 0, 0.6507], ["La", "4i", 0.4745, 0, 0.2057], ["Pt", "2a", 0, 0, 0], ["Cu", "4i", 0.3273, 0, 0.2607]]}}, "values": {"formation_energy_eV_per_atom": -0.279, "energy_above_hull_meV_per_atom": 39, "cohesive_energy_eV_per_atom": 4.36, "band_gap_eV": 0.0, "states_at_fermi_level_per_eV_per_atom": 0.88, "unenhanced_sommerfeld_coefficient_mJ_per_K2_per_mol_of_atoms": 2.08, "density_g_per_cm3": 7.21, "volume_Å3_per_atom": 30.03, "magnetic_order": "none", "formation_energy_with_spin_orbit_eV_per_atom": -0.274, "band_gap_with_spin_orbit_eV": 0.0, "states_at_fermi_level_with_spin_orbit_per_eV_per_atom": 0.88, "dimensions_of_bonding": 3, "is_polar": false, "nearest_neighbours_Å": {"La–Cu": 2.84, "La–Pt": 3.09}, "neighbours": {"La1": "1 Pt at 3.19 Å, 10 La at 3.47 to 3.97 Å and 2 Cu at 3.67 Å", "La2": "3 Cu (1 at 2.99 and 2 at 3.08 Å), 1 Pt at 3.15 Å and 9 La at 3.63 to 4.00 Å", "La3": "3 Cu (1 at 2.84 and 2 at 3.47 Å) and 8 La at 3.47 to 3.97 Å", "La4": "1 Cu at 2.98 Å, 2 Pt at 3.09 Å and 8 La at 3.36 to 4.02 Å", "Pt": "8 La (4 at 3.09, 2 at 3.15 and 2 at 3.19 Å) [cube]", "Cu": "9 La (5 at 2.84 to 3.08 and 4 at 3.47 to 3.67 Å)"}, "energy_above_that_mixture_meV_per_atom": 39}, "notes_on_the_results": {"notes": ["DFT reaches this structure both by itself and after a learned potential has taken the relaxation's first steps. No distortion of lower symmetry was looked for, except any that an order of spins or orbitals brings, so the crystal may be unstable against one.", "No lower state came from starting with parallel or opposed spins."]}, "run_times": {"relaxation_and_ground_state": ["The learned potential PET-MAD, first guess at the structure, which DFT may not use (11 atoms): 9 s on 4 vCPUs (Intel Xeon).", "r²SCAN single point, 5 runs (11 atoms): from 24 s (120 k-points, light settings) to 59 s (30 k-points, spin-polarised) on 4 vCPUs (AMD EPYC), summing to 3.0 min.", "r²SCAN single point, 18 runs: from 17 s (11 atoms, 135 k-points, spin-polarised, light settings) to 39 s (22 atoms, 60 k-points, spin-polarised, light settings) on 16 vCPUs (AMD EPYC), summing to 7.3 min.", "r²SCAN relaxation, 5 runs (11 atoms): from 12 s (48 k-points, 4 steps) to 49 s (120 k-points, 13 steps) on 16 vCPUs (AMD EPYC), summing to 2.3 min.", "r²SCAN single point with band energies (11 atoms, 162 k-points, bands at 225 k-points): 23 s on 16 vCPUs (AMD EPYC).", "r²SCAN single point with density of states (11 atoms, 72 k-points, 576-point k-mesh for the density of states): 19 s on 16 vCPUs (AMD EPYC).", "r²SCAN+SOC single point with density of states (11 atoms, 72 k-points, 576-point k-mesh for the density of states): 1.8 min on 16 vCPUs (AMD EPYC).", "Together these used 3.4 vCPU-hours."]}}